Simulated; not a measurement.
{"formula": "Ba5Al5Pb", "space_group": "P-6m2", "property": "electron–phonon coupling and superconductivity", "method": {"name": "Harmonic phonons and their coupling to the electrons by linear response in r²SCAN, without spin–orbit coupling, and then the isotropic Eliashberg equations, with an assumed μ* of 0.13, the conventional value (arXiv:cond-mat/9604124), which we take at the phonons' root mean square energy", "program": "dft", "known_error": "In our tests on 39 superconductors it gave 0.3 to 5.5 times the measured transition temperature, and typically 1.3 times, on 20 its λ was typically 1.5 times the value inferred from experiment, and a few metals that hardly superconduct, or don't, got transitions of up to 12 K."}, "notes": ["The mesh of phonons stands for a supercell 11 Å wide. The electrons' smearing of 0.4 eV, with which the phonons were calculated, can hide a weak charge-density wave. For the sums over the Fermi surface, the phonons and their coupling were interpolated onto a much denser mesh.", "Spin–orbit coupling is left out, which may matter with Pb.", "A transition temperature of zero means that none was found down to 0.1 K."], "caution": "Some of these results are doubtful; see the notes after them.", "values": {"electron_phonon_coupling_lambda": 0.31, "lambda_by_the_element_that_moves": {"Ba": 0.16, "Al": 0.11, "Pb": 0.04}, "three_lowest_branches_share_of_lambda_percent": 17, "most_strongly_coupled_share_of_the_zone_that_gives_half_of_lambda_percent": 41, "superconducting_temperature_K": 0.0, "superconducting_temperature_at_other_mu_star_K": {"0.10": 0, "0.16": 0}, "superconducting_temperature_anisotropic_K": 0.0, "sommerfeld_coefficient_with_phonon_enhancement_mJ_per_K2_per_mol_of_formula_units": 8.1, "states_of_both_spins_at_fermi_level_per_eV_per_atom": 0.24, "plasma_energy_eV": 2.3, "root_mean_square_fermi_speed_1e6_m_per_s": 0.52, "coupling_weighted_logarithmic_mean_phonon_energy_meV": 10, "coupling_weighted_root_mean_square_phonon_energy_meV": 15, "lambda_times_mean_square_phonon_energy_meV2": 74, "phonon_energy_below_which_half_of_lambda_lies_meV": 9.8, "highest_phonon_energy_meV": 38}, "structure": {"cell": {"a": 6.076, "c": 11.281}, "sites": [["Ba", "1a", 0, 0, 0], ["Ba", "2h", "1/3", "2/3", 0.3286], ["Ba", "2i", "2/3", "1/3", 0.2025], ["Al", "2g", 0, 0, 0.3258], ["Al", "3k", 0.8221, 0.1779, 0.5], ["Pb", "1c", "1/3", "2/3", 0]], "relaxed_in": "r²SCAN", "starting_structure": "a calculated one from the Materials Project"}, "ground_state": {"method": "r²SCAN", "program": "dft", "energy_above_hull_meV_per_atom": 0, "magnetic_order": "none"}, "notes_on_the_results": {"notes": ["The density of states is averaged over much less than 0.1 eV, and a mean over that range differs from it.", "With an eighth of the points on the mesh for the Fermi surface, λ comes out within 1%. The density of states on the mesh for the Fermi surface is 3% below the converged one, so λ is probably about as much too low. The figure that is given for the states at the Fermi level is the converged one, and not the mesh's. The phonons' own mesh wasn't refined. At q = (0, 0, 0.5) and q = (0.5, 0, 0.5) in the reciprocal axes of the cell that is given, where a distortion would double the primitive cell, the phonons are merely interpolated, so an instability there could be missed."]}, "run_times": {"this_property": ["r²SCAN single point, 2 runs (11 atoms): 14 s (32 k-points) and 28 s (320 k-points) on 4 vCPUs (Intel Xeon).", "r²SCAN relaxation (11 atoms, 144 k-points, 2 steps): 9 s on 16 vCPUs (Intel Xeon).", "r²SCAN DFPT electron–phonon coupling with its ground state, Boltzmann resistivity and Eliashberg equations (11 atoms, 108 k-points, 4-point q-mesh, 2,048-point fine k- and q-mesh): 33 min on 16 vCPUs (AMD EPYC).", "Together these used 8.8 vCPU-hours."]}}